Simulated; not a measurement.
{"series": "Si in the voids of amorphous compounds that are half Ta", "what_changes": "the other half", "about": "These values are gathered from the members' own records, and the series may have further members that aren't given here. A pair of members is compared in the methods that have both. The methods disagree on it if two put it in opposite orders, each by more than any stated margin, and it's otherwise too close to tell if one is within that margin. Signs are counted likewise. A percentage is null where the mean size is within the margin. Agreement between methods doesn't show that they're right.", "quantities": [{"quantity": "the mean solution energy of an extra atom that was put into a void, against its element, in eV", "methods_and_checks": ["Plane-wave PAW DFT, on paths that a learned potential proposed, in cells of 100 to 120 atoms that learned potentials quenched. The other methods are single points on them, and PBEsol's and RPBE's are scaled to their own volumes. This missed its check. It rests on three loose measurements of Cu's activation energy, with a mark of 25% on average. The last probably includes the energy of solution, and our mean top over the element is 58% under it. We found no value that we could use for amorphous Ta–N, Ta–Si–N, Ti–Si–N, W–N or a carbide. In 32 scored cases in metallic glasses the same barrier was on average 53% off, and too low in all. So these single hops' barriers and rates shouldn't be taken for those of long-range diffusion. No solution energy was checked. Sites differ, so in nitrides and carbides a case's mean solution energy has a standard error of about 0.24 eV (34% of its typical size), and its mean barrier one of 0.23 eV (18%). In other hosts those are 0.16 eV (26%) and 0.18 eV (16%)."], "members": [{"member": "amorphous TaC", "note": "Its record has doubts on 2 of 6 places.", "r²SCAN": 0.27, "PBEsol": -0.32, "RPBE": 0.23}, {"member": "amorphous Ta₅₀C₂₅N₂₅", "note": "Its record has doubts on 2 of 6 places.", "PBEsol": 0.24, "RPBE": 0.63}, {"member": "amorphous TaN", "note": "In 1 of 6 places it took a host atom's site. Its record has doubts on 3 of 6 places.", "r²SCAN": 0.59, "PBEsol": 0.25, "RPBE": 0.64}, {"member": "amorphous Ta₅₀N₃₂O₁₈", "note": "In 1 of 6 places it took a host atom's site. Its record has doubts on 2 of 6 places.", "PBEsol": 0.23, "RPBE": 0.73}]}, {"quantity": "the mean barrier of the lowest single hop that was found from where it came to rest, in eV", "methods_and_checks": ["Plane-wave PAW DFT, on paths that a learned potential proposed, in cells of 100 to 120 atoms that learned potentials quenched. The other methods are single points on them, and PBEsol's and RPBE's are scaled to their own volumes. This missed its check. It rests on three loose measurements of Cu's activation energy, with a mark of 25% on average. The last probably includes the energy of solution, and our mean top over the element is 58% under it. We found no value that we could use for amorphous Ta–N, Ta–Si–N, Ti–Si–N, W–N or a carbide. In 32 scored cases in metallic glasses the same barrier was on average 53% off, and too low in all. So these single hops' barriers and rates shouldn't be taken for those of long-range diffusion. No solution energy was checked. Sites differ, so in nitrides and carbides a case's mean solution energy has a standard error of about 0.24 eV (34% of its typical size), and its mean barrier one of 0.23 eV (18%). In other hosts those are 0.16 eV (26%) and 0.18 eV (16%)."], "members": [{"member": "amorphous TaC", "note": "Its record has doubts on 2 of 6 places.", "r²SCAN": 1.43, "PBEsol": 1.44, "RPBE": 1.31}, {"member": "amorphous Ta₅₀C₂₅N₂₅", "note": "Its record has doubts on 2 of 6 places.", "r²SCAN": 1.74, "PBEsol": 1.77, "RPBE": 1.63}, {"member": "amorphous TaN", "note": "In 1 of 6 places it took a host atom's site. Its record has doubts on 3 of 6 places.", "r²SCAN": 1.97, "PBEsol": 1.88, "RPBE": 1.85}, {"member": "amorphous Ta₅₀N₃₂O₁₈", "note": "In 1 of 6 places it took a host atom's site. Its record has doubts on 2 of 6 places.", "r²SCAN": 1.32, "PBEsol": 1.2, "RPBE": 1.25}], "agreement": {"margin": 0.05, "all methods": {"on_each_member's_sign": {"agree": 4, "disagree": 0}, "on_each_pair's_order": {"agree": 6, "disagree": 0}}, "PBEsol against r²SCAN": {"on_each_member's_sign": {"agree": 4, "disagree": 0}, "on_each_pair's_order": {"agree": 6, "disagree": 0}, "mean_difference": -0.0425, "mean_absolute_difference_as_percent_of_the_mean_size": 3.9, "mean_absolute_difference_in_changes_between_members_as_percent_of_their_mean_size": 24.3}, "RPBE against r²SCAN": {"on_each_member's_sign": {"agree": 4, "disagree": 0}, "on_each_pair's_order": {"agree": 6, "disagree": 0}, "mean_difference": -0.105, "mean_absolute_difference_as_percent_of_the_mean_size": 6.5, "mean_absolute_difference_in_changes_between_members_as_percent_of_their_mean_size": 7.1}}}, {"quantity": "the mean energy at that hop's top, against the guest's element, in eV", "methods_and_checks": ["Plane-wave PAW DFT, on paths that a learned potential proposed, in cells of 100 to 120 atoms that learned potentials quenched. The other methods are single points on them, and PBEsol's and RPBE's are scaled to their own volumes. This missed its check. It rests on three loose measurements of Cu's activation energy, with a mark of 25% on average. The last probably includes the energy of solution, and our mean top over the element is 58% under it. We found no value that we could use for amorphous Ta–N, Ta–Si–N, Ti–Si–N, W–N or a carbide. In 32 scored cases in metallic glasses the same barrier was on average 53% off, and too low in all. So these single hops' barriers and rates shouldn't be taken for those of long-range diffusion. No solution energy was checked. Sites differ, so in nitrides and carbides a case's mean solution energy has a standard error of about 0.24 eV (34% of its typical size), and its mean barrier one of 0.23 eV (18%). In other hosts those are 0.16 eV (26%) and 0.18 eV (16%)."], "members": [{"member": "amorphous TaC", "note": "Its record has doubts on 2 of 6 places.", "r²SCAN": 1.69, "PBEsol": 1.12, "RPBE": 1.54}, {"member": "amorphous Ta₅₀C₂₅N₂₅", "note": "Its record has doubts on 2 of 6 places.", "r²SCAN": 2.41, "PBEsol": 2.01, "RPBE": 2.25}, {"member": "amorphous TaN", "note": "In 1 of 6 places it took a host atom's site. Its record has doubts on 3 of 6 places.", "r²SCAN": 2.56, "PBEsol": 2.13, "RPBE": 2.5}, {"member": "amorphous Ta₅₀N₃₂O₁₈", "note": "In 1 of 6 places it took a host atom's site. Its record has doubts on 2 of 6 places.", "r²SCAN": 1.87, "PBEsol": 1.43, "RPBE": 1.98}], "agreement": {"margin": 0.05, "all methods": {"on_each_member's_sign": {"agree": 4, "disagree": 0}, "on_each_pair's_order": {"agree": 6, "disagree": 0}}, "PBEsol against r²SCAN": {"on_each_member's_sign": {"agree": 4, "disagree": 0}, "on_each_pair's_order": {"agree": 6, "disagree": 0}, "mean_difference": -0.46, "mean_absolute_difference_as_percent_of_the_mean_size": 21.6, "mean_absolute_difference_in_changes_between_members_as_percent_of_their_mean_size": 16.5}, "RPBE against r²SCAN": {"on_each_member's_sign": {"agree": 4, "disagree": 0}, "on_each_pair's_order": {"agree": 6, "disagree": 0}, "mean_difference": -0.065, "mean_absolute_difference_as_percent_of_the_mean_size": 5.6, "mean_absolute_difference_in_changes_between_members_as_percent_of_their_mean_size": 28.6}}}]}